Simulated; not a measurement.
{"formula": "Ti3Ni2Cu", "space_group": "Cmmm", "property": "plasma frequency and Fermi velocity", "method": {"name": "r²SCAN", "program": "The DFT code and BoltzTraP2 26.3.1", "known_error": "In our tests on 28 metals, its plasma frequencies missed the measured ones by 13% in the median and were mostly too high, most of all in the magnets Fe and FeSn, at 1.7 and 2.6 times the measured."}, "notes": ["BoltzTraP2 interpolated the bands from 10662 irreducible k-points. The sums over the Fermi surface are at 300 K, without spin–orbit coupling. The plasma frequency is Drude's, unscreened. All electrons are taken to have one mean free path λ, which isn't calculated. Correlations that make electrons heavier are left out.", "These are the figures of the magnetic order that is given, and can change much with that order.", "The remaining notes are on the crystal's structure and ground state.", "r²SCAN can give a metal moments that are too large, or that the real one lacks, and can choose the wrong order."], "caution": "The crystal's structure or ground state is in some doubt; see the notes after the results.", "structure": {"cell": {"a": 4.226, "b": 12.886, "c": 3.025}, "sites": [["Ti", "2a", 0, 0, 0], ["Ti", "4i", 0, 0.3255, 0], ["Ni", "4j", 0, 0.1503, 0.5], ["Cu", "2c", 0.5, 0, 0.5]], "relaxed_in": "r²SCAN", "starting_structure": "a calculated one from the Alexandria database"}, "values": {"plasma_frequency_eV": 3.54, "rms_fermi_velocity_1e5_m_per_s": 2.52, "resistivity_times_mean_free_path_1e-16_ohm_m2": 11.1, "lowest_plasma_frequency_eV": 3.1, "highest_plasma_frequency_eV": 3.87, "resistivity_times_mean_free_path_along_best_axis_1e-16_ohm_m2": 9.64, "resistivity_times_mean_free_path_along_worst_axis_1e-16_ohm_m2": 15.0}, "ground_state": {"method": "r²SCAN", "program": "dft", "energy_above_hull_meV_per_atom": 74, "magnetic_order": "antiferromagnetic", "kind_of_order_is_decided_in_this_method": false}, "notes_on_the_results": {"notes": ["The plasma frequency is 3.87 eV along c, 3.60 along a and 3.10 along b, with a root mean square of 3.54. On their own k-mesh, these sums have 1.04 states per eV and atom at the Fermi level.", "The resistivity times λ is 9.64 × 10⁻¹⁶ Ω m² along c, 10.1 along a and 15.0 along b, with a harmonic mean of 11.1.", "The remaining notes are on the crystal's structure and ground state.", "The magnetic order is undecided, since the lowest states are too close to rank with confidence."]}, "run_times": {"this_property": ["r²SCAN single point with band energies, 48 runs (12 atoms, 540 k-points, spin-polarised): from 34 s (bands at 320 k-points) to 2.0 min (bands at 427 k-points) on 16 vCPUs, summing to 39 min.", "BoltzTraP2, band interpolation and Boltzmann transport, 4 runs (12 atoms): from 4 s (24 bands, 90 irreducible k-points) to 14 s (28 bands, 1,472 irreducible k-points) on 4 vCPUs (AMD EPYC), summing to 30 s.", "BoltzTraP2, band interpolation and Boltzmann transport, 2 runs (12 atoms, 28 bands): 1.9 min (3,872 irreducible k-points) and 11 min (10,662 irreducible k-points) on 32 vCPUs (AMD EPYC).", "Together these used 17 vCPU-hours."]}}